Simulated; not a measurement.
{"formula": "C8H9F2N3O4", "space_group": "P2_1", "property": "Bader charges", "method": {"name": "r²SCAN+rVV10, with Bader's analysis of the density", "program": "our DFT code", "known_error": "In our tests on over 100 crystals, our DFT code's and VASP's mean charges of an element differed by 0.01 e in the median, and by about 0.3 e at most, in perchlorates, where our DFT code's match a calculation with all the electrons."}, "notes": ["Sites are numbered by element in the order of the structure's list, and are given only where an element's atoms differ by 0.05 e or more.", "A Bader charge is not an oxidation state: in a salt it's usually smaller, and in an alloy it also counts how the atoms share the space.", "Our own script averages the atoms' charges, and gives any maximum of the density on a bond between two like atoms of a non-metal or metalloid to those atoms.", "The remaining notes are on the crystal's structure and ground state.", "In a crystal of molecules, the gap in r²SCAN+rVV10 was typically 35 to 45% narrower than by G₀W₀ in our tests."], "structure": {"cell": {"a": 8.527, "b": 5.441, "c": 10.001, "beta": 102.8}, "sites": [["C", "2a", 0.051, 0, 0.3145], ["C", "2a", 0.1429, -0.0003, 0.4629], ["C", "2a", 0.1634, 0.139, 0.2391], ["C", "2a", 0.1975, 0.0773, 0.004], ["C", "2a", 0.2477, 0.225, 0.4679], ["C", "2a", 0.3463, 0.6433, 0.103], ["C", "2a", 0.3496, 0.7164, 0.9635], ["C", "2a", 0.387, 0.2339, 0.5914], ["H", "2a", 0.0152, 0.8193, 0.2718], ["H", "2a", 0.0652, 0.0013, 0.5359], ["H", "2a", 0.0999, 0.2974, 0.1854], ["H", "2a", 0.1729, 0.3885, 0.4693], ["H", "2a", 0.2709, 1, 0.8274], ["H", "2a", 0.3419, 0.3761, 0.7608], ["H", "2a", 0.4013, 0.4714, 0.1434], ["H", "2a", 0.4667, 0.0763, 0.5926], ["H", "2a", 0.4571, 0.4017, 0.5919], ["O", "2a", 0.1261, 0.2664, 0.9625], ["O", "2a", 0.2995, 0.2139, 0.341], ["O", "2a", 0.3172, 0.2245, 0.7086], ["O", "2a", 0.4206, 0.6036, 0.8882], ["N", "2a", 0.2176, 0.9933, 0.1377], ["N", "2a", 0.2661, 0.9281, 0.9219], ["N", "2a", 0.2847, 0.7771, 0.184], ["F", "2a", 0.0869, 0.642, 0.694], ["F", "2a", 0.2392, 0.7908, 0.4862]], "relaxed_in": "r²SCAN+rVV10", "starting_structure": "a measured one from the Crystallography Open Database"}, "values": {"mean_charges_e": {"C": 0.89, "H": 0.2, "O": -1.18, "N": -0.95, "F": -0.67}, "charges_of_unlike_sites_e": {"C1": 0.55, "C2": 0.55, "C3": 0.88, "C4": 1.98, "C5": 0.48, "C6": 0.67, "C7": 1.51, "C8": 0.52, "H1": 0.11, "H2": 0.08, "H3": 0.11, "H4": 0.05, "H5": 0.54, "H6": 0.64, "H7": 0.13, "H8": 0.06, "H9": 0.07, "O1": -1.24, "O2": -1.08, "O3": -1.18, "O4": -1.23, "N1": -0.82, "N2": -1.32, "N3": -0.72}, "mean_basin_volumes_Å3": {"C": 6.1, "H": 5.0, "O": 16.1, "N": 12.2, "F": 14.5}}, "ground_state": {"method": "r²SCAN+rVV10", "program": "our DFT code", "energy_above_hull_meV_per_atom": 304, "magnetic_order": "none"}, "notes_on_the_results": {"notes": ["The remaining notes are on the crystal's structure and ground state.", "Its volume ends 8% smaller than in the measured structure from which it began. The calculation leaves out thermal and zero-point expansion."]}, "run_times": {"this_property": ["Our DFT code, r²SCAN+rVV10 single point with Bader charges (52 atoms, 80 k-points): 59 s on 16 vCPUs (Intel Xeon)."]}}